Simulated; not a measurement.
{"material": "Hf(0001) on CaCO₃(10−14) (calcite structure)", "family": "metal films on ceramics with which they would react", "design": {"metal": "Hf(0001)", "substrate": "CaCO3(10-14)"}, "interface": "Hf(0001) on CaCO₃(10−14) (calcite structure)", "metal_structure": "hcp", "model": "A clean film on a clean face, at 0 K. It is strained to a common cell with at least six of its atoms to a layer, and never to a smaller one or a multiple of that, even where the two lattices match, so it usually meets the face at many different sites. The work of adhesion is the work to part them, or twice the metal's surface energy if that is less. The contact angle follows from it by the Young–Dupré equation.", "method": "r²SCAN+rVV10 with PAW at 450 eV, in the DFT code. The learned potential PET-MAD searched for the face's reconstruction and the film's placing, and DFT relaxed the lowest that it found, with the ceramic's lower half held and the film's outer layers rigid. There is no dipole correction. Each material's crystal and surface energy, and an insulator's band edges, were calculated once beforehand, and aren't among this design's timed runs.", "check_against_measurements": {"summary": "This method failed its check. On 45 pairs that would react, changes in the work of adhesion were 1.3 J/m² from those of liquid drops, mostly read at second hand, where 0.45 was allowed and predicting none gives 0.94. Under half of the large changes had the right sign. The drops' works were divided by 0.78, for temperature. A real drop lies on the products of its reaction, while this film lies on the unreacted crystal. The angle was not scored, and the height and any barrier are unchecked.", "properties": {}}, "work_of_adhesion_J_per_m2": 0.91, "work_to_part_J_per_m2": 0.91, "work_to_part_before_sides_relax_J_per_m2": 1.57, "work_to_part_by_PET_MAD_J_per_m2": 0.82, "given_back_as_sides_relax_J_per_m2": {"film": 0.18, "ceramic": 0.48}, "contact_angle_degrees": 125, "metal_surface_energy_J_per_m2": 2.17, "ceramic_surface_energy_mean_of_both_faces_J_per_m2": 0.64, "first_layer_above_highest_ceramic_atom_angstrom": 1.63, "first_layer_to_nearest_ceramic_atom": {"Hf–O": {"least_angstrom": 2.2, "mean_angstrom": 2.88, "film_atoms": 9, "film_atoms_near_the_least": 5, "near_means_within_angstrom": 0.35}, "Hf–Ca": {"least_angstrom": 3.4, "mean_angstrom": 3.63, "film_atoms": 9, "film_atoms_near_the_least": 7, "near_means_within_angstrom": 0.35}, "Hf–C": {"least_angstrom": 3.13, "mean_angstrom": 3.66, "film_atoms": 9, "film_atoms_near_the_least": 5, "near_means_within_angstrom": 0.35}}, "in_the_top_angstrom_of_a_cell_of_the_bare_face": "4 O, 2 C and 2 Ca", "area_angstrom2": 80.3, "film_principal_strains": [0.045, -0.0289], "angle_as_laid_between_film_shortest_in_plane_bond_and_face_shortest_repeat_degrees": 0.0, "k_mesh": [3, 3, 1], "electron_barrier_with_HSE06_edges_eV": 2.69, "ceramic_HSE06_gap_on_its_mesh_eV": 7.19, "barrier_range_over_the_middle_atoms_eV": 0.53, "barrier_definition": "The bulk's HSE06 conduction edge, lined up on the electrostatic potential at the slab's middle atoms, less the slab's r²SCAN+rVV10 Fermi level. The range is the span of those atoms' line-ups. That span is between single sites of a thin, relaxed slab, and isn't the mean's error. In 173 test designs the innermost atoms alone moved the mean by at most about 0.25 eV.", "bulk_HSE06_and_r2SCAN_edges_seconds_on_16_CPUs": 52, "crystals": ["CaCO₃ is indexed in R-3c, with a = 4.994 Å, c = 16.799 Å, as DFT relaxed it. It started from the Crystallography Open Database's entry 9000965, which PET-MAD relaxed first."], "structure_relaxed_by_PET_MAD": {"cell_angstrom": [[-9.463, 0.0, 0.0], [-4.192, -8.483, 0.0], [0.0, 0.0, 28.56]], "elements": ["O", "O", "O", "O", "Ca", "Ca", "C", "C", "C", "C", "O", "O", "Ca", "Ca", "O", "O", "O", "O", "O", "O", "O", "O", "O", "O", "Ca", "Ca", "C", "C", "C", "C", "O", "O", "Ca", "Ca", "O", "O", "O", "O", "O", "O", "O", "O", "O", "O", "Ca", "Ca", "C", "C", "C", "C", "O", "O", "Ca", "Ca", "O", "O", "O", "O", "O", "O", "Hf", "Hf", "Hf", "Hf", "Hf", "Hf", "Hf", "Hf", "Hf", "Hf", "Hf", "Hf", "Hf", "Hf", "Hf", "Hf", "Hf", "Hf", "Hf", "Hf", "Hf", "Hf", "Hf", "Hf", "Hf", "Hf", "Hf", "Hf", "Hf", "Hf", "Hf", "Hf", "Hf", "Hf", "Hf", "Hf"], "positions_angstrom": [[-9.842, -8.112, 5.501], [-3.015, -3.87, 5.501], [-5.586, -7.35, 5.5], [-8.222, -3.108, 5.5], [-5.049, -3.153, 6.257], [-11.877, -7.395, 6.257], [-7.999, -2.065, 6.18], [-5.363, -6.307, 6.18], [-8.808, -8.376, 6.18], [-11.444, -4.134, 6.18], [-8.759, -1.017, 6.097], [-6.123, -5.259, 6.097], [-1.65, -1.008, 6.256], [-8.478, -5.25, 6.256], [-4.014, -1.039, 6.095], [-10.842, -5.281, 6.095], [-6.969, -2.014, 6.98], [-4.334, -6.256, 6.98], [-8.304, -7.477, 6.979], [-10.939, -3.235, 6.979], [-1.645, -0.264, 8.45], [-8.472, -4.506, 8.45], [-11.208, -7.721, 8.451], [-4.381, -3.479, 8.451], [-7.845, -7.813, 9.227], [-10.48, -3.572, 9.227], [-4.042, -2.511, 9.227], [-10.869, -6.753, 9.227], [-0.628, -0.39, 9.227], [-7.456, -4.632, 9.227], [-4.721, -1.419, 9.227], [-11.548, -5.661, 9.227], [-7.066, -1.451, 9.227], [-4.431, -5.692, 9.227], [-6.777, -5.724, 9.227], [-9.412, -1.483, 9.227], [-9.859, -6.879, 10.021], [-3.024, -2.636, 9.999], [-7.099, -3.664, 10.0], [-4.505, -7.93, 10.052], [-7.145, -0.786, 11.59], [-4.407, -4.861, 11.813], [-7.18, -8.48, 11.471], [-10.963, -3.914, 11.749], [-6.594, -4.139, 12.257], [-13.406, -8.55, 12.28], [-6.937, -7.472, 12.212], [-9.938, -3.35, 12.281], [-6.087, -0.92, 12.291], [-3.638, -5.497, 12.608], [-7.534, -6.365, 12.064], [-10.101, -2.19, 12.853], [-3.132, -2.196, 12.265], [-9.934, -6.135, 12.204], [-5.452, -2.026, 12.286], [-12.366, -6.454, 12.219], [-5.994, -7.595, 13.117], [-8.823, -3.921, 12.197], [-9.834, -8.394, 12.984], [-3.596, -5.142, 13.877], [-17.294, -10.693, 15.753], [-15.779, -8.09, 15.237], [-18.789, -13.548, 15.506], [-14.234, -10.844, 15.214], [-12.705, -8.267, 15.81], [-15.537, -13.829, 15.499], [-20.52, -10.944, 15.635], [-19.095, -8.061, 15.159], [-21.917, -13.662, 15.573], [-17.076, -12.754, 17.92], [-15.593, -9.776, 17.957], [-14.352, -6.949, 17.915], [-14.014, -12.67, 17.93], [-12.536, -10.036, 18.097], [-11.064, -7.06, 17.968], [-20.236, -12.729, 18.023], [-18.945, -9.808, 17.982], [-17.424, -7.156, 17.854], [-17.294, -10.879, 20.547], [-15.897, -8.051, 20.547], [-18.692, -13.706, 20.547], [-14.14, -10.879, 20.547], [-12.743, -8.051, 20.547], [-15.537, -13.706, 20.547], [-20.448, -10.879, 20.547], [-19.051, -8.051, 20.547], [-21.846, -13.706, 20.547], [-17.174, -12.764, 23.06], [-15.777, -9.936, 23.06], [-14.38, -7.108, 23.06], [-14.02, -12.764, 23.06], [-12.623, -9.936, 23.06], [-11.225, -7.108, 23.06], [-20.328, -12.764, 23.06], [-18.931, -9.936, 23.06], [-17.534, -7.108, 23.06]]}, "structure_relaxed_by_DFT": {"cell_angstrom": [[-9.463, 0.0, 0.0], [-4.192, -8.483, 0.0], [0.0, 0.0, 28.56]], "elements": ["O", "O", "O", "O", "Ca", "Ca", "C", "C", "C", "C", "O", "O", "Ca", "Ca", "O", "O", "O", "O", "O", "O", "O", "O", "O", "O", "Ca", "Ca", "C", "C", "C", "C", "O", "O", "Ca", "Ca", "O", "O", "O", "O", "O", "O", "O", "O", "O", "O", "Ca", "Ca", "C", "C", "C", "C", "O", "O", "Ca", "Ca", "O", "O", "O", "O", "O", "O", "Hf", "Hf", "Hf", "Hf", "Hf", "Hf", "Hf", "Hf", "Hf", "Hf", "Hf", "Hf", "Hf", "Hf", "Hf", "Hf", "Hf", "Hf", "Hf", "Hf", "Hf", "Hf", "Hf", "Hf", "Hf", "Hf", "Hf", "Hf", "Hf", "Hf", "Hf", "Hf", "Hf", "Hf", "Hf", "Hf"], "positions_angstrom": [[-9.842, -8.112, 5.501], [-3.015, -3.87, 5.501], [-5.586, -7.35, 5.5], [-8.222, -3.108, 5.5], [-5.049, -3.153, 6.257], [-11.877, -7.395, 6.257], [-7.999, -2.065, 6.18], [-5.363, -6.307, 6.18], [-8.808, -8.376, 6.18], [-11.444, -4.134, 6.18], [-8.759, -1.017, 6.097], [-6.123, -5.259, 6.097], [-1.65, -1.008, 6.256], [-8.478, -5.25, 6.256], [-4.014, -1.039, 6.095], [-10.842, -5.281, 6.095], [-6.969, -2.014, 6.98], [-4.334, -6.256, 6.98], [-8.304, -7.477, 6.979], [-10.939, -3.235, 6.979], [-1.645, -0.264, 8.45], [-8.472, -4.506, 8.45], [-11.208, -7.721, 8.451], [-4.381, -3.479, 8.451], [-7.845, -7.813, 9.227], [-10.48, -3.572, 9.227], [-4.042, -2.511, 9.227], [-10.869, -6.753, 9.227], [-0.628, -0.39, 9.227], [-7.456, -4.632, 9.227], [-4.721, -1.419, 9.227], [-11.548, -5.661, 9.227], [-7.066, -1.451, 9.227], [-4.431, -5.692, 9.227], [-6.777, -5.724, 9.227], [-9.412, -1.483, 9.227], [-9.837, -6.866, 9.983], [-3.013, -2.629, 9.977], [-7.054, -3.651, 9.944], [-4.495, -7.923, 10.028], [-7.157, -0.653, 11.46], [-4.505, -4.916, 11.716], [-7.108, -8.468, 11.434], [-11.089, -3.911, 11.781], [-6.66, -4.08, 12.24], [-13.4, -8.537, 12.288], [-6.92, -7.434, 12.168], [-10.009, -3.326, 12.154], [-6.089, -0.859, 12.137], [-3.687, -5.516, 12.495], [-7.561, -6.351, 11.983], [-10.101, -2.184, 12.785], [-3.197, -2.18, 12.296], [-9.979, -6.103, 12.151], [-5.492, -1.98, 12.051], [-12.381, -6.442, 12.084], [-5.998, -7.506, 13.104], [-8.905, -3.85, 11.833], [-9.802, -8.382, 12.884], [-3.631, -5.172, 13.766], [-17.296, -10.777, 15.67], [-15.772, -8.11, 15.201], [-18.796, -13.543, 15.38], [-14.196, -10.796, 15.116], [-12.709, -8.151, 15.68], [-15.548, -13.671, 15.382], [-20.481, -10.933, 15.519], [-19.102, -8.119, 15.057], [-21.919, -13.613, 15.565], [-17.097, -12.784, 17.81], [-15.6, -9.779, 17.831], [-14.386, -6.94, 17.774], [-14.051, -12.578, 17.814], [-12.563, -9.986, 17.894], [-11.036, -6.995, 17.788], [-20.207, -12.684, 17.887], [-18.954, -9.753, 17.828], [-17.43, -7.153, 17.729], [-17.353, -10.883, 20.399], [-15.956, -8.055, 20.399], [-18.75, -13.711, 20.399], [-14.199, -10.883, 20.399], [-12.802, -8.055, 20.399], [-15.596, -13.711, 20.399], [-20.507, -10.883, 20.399], [-19.11, -8.055, 20.399], [-21.905, -13.711, 20.399], [-17.233, -12.768, 22.912], [-15.836, -9.94, 22.912], [-14.438, -7.112, 22.912], [-14.079, -12.768, 22.912], [-12.682, -9.94, 22.912], [-11.284, -7.112, 22.912], [-20.387, -12.768, 22.912], [-18.99, -9.94, 22.912], [-17.593, -7.112, 22.912]]}, "notes_on_the_results": {"warnings": ["The ceramic's top, from which the height is taken, is at its highest O, and 0.80 Å above the bare face's. Of the atoms in its outer 1 Å, 3 of 8 O have risen by 0.14 to 0.81 Å, 1 of 4 C has risen by 0.22 Å, 4 of 8 O have sunk by 0.27 to 1.13 Å and 3 of 4 C have sunk by 0.11 to 0.13 Å. The rest have kept their heights within 0.1 Å.", "By PET-MAD's energies of known phases, these two would react, by 1.17 eV an atom. This is their contact before any new phase has grown."]}, "run_times": ["search of a film's placings with PET-MAD (96 atoms): 157 s on 16 vCPUs (AMD EPYC).", "r²SCAN+rVV10 relaxation of a slab, 6 runs (36 to 96 atoms): 37 to 776 s each on 16 vCPUs (AMD EPYC, Intel Xeon).", "r²SCAN+rVV10 levels of a slab (96 atoms): 122 s on 16 vCPUs (Intel Xeon)."]}